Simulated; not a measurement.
{"formula": "LiYCu2As2", "space_group": "P-3m1", "property": "orbital make-up of the electronic states", "method": {"name": "r²SCAN, with Löwdin's projections of the states", "program": "our DFT code", "known_error": "In our tests on 61 crystals, our DFT code and VASP agreed within 0.05 eV on a centre and 1 point on a share nine times in ten, but another choice of orbitals often changes a share by 10 to 60% of itself, and typically moves a centre by 0.1 eV, or by 0.3 for an early metal's d and 0.7 for a metal's p."}, "notes": ["Our DFT code projects the states on free atoms' orbitals, made orthogonal by Löwdin's method, and our own script averages over energy, so counts and shares are approximate.", "A shell's centre is the mean energy of the middle 80% of its filled states, over all its element's atoms, and its marks are the means around their 10% and 90% points. Its count includes its share of the bonds, so a formally empty shell has one too.", "Energies are from the Fermi level, and states are counted down to −12 eV, or −17 for Y 4d, As 4s and As 4p. A shell may have gaps between its marks, so its centre is a mean and needn't be a level. Weight in a distant band can pull a mark far out, and the centre too.", "Densities of states are of both spins, and are converged to about 5%, except beside narrow peaks and in dips. Those at the Fermi level are averaged over about 0.1 eV, so beside a steep edge they take in its tail.", "The rest of the states lies in shells that aren't named, such as most elements' outer s, or in no orbital, as between the atoms. Most metals' empty p shells aren't projected on, so their neighbours' counts and shares take in part of that weight.", "The d shell of Y is wide enough to take in part of the neighbours' states, so its weight in the filled states and at the Fermi level can be too high."], "structure": {"cell": {"a": 4.105, "c": 6.739}, "sites": [["Li", "1a", 0, 0, 0], ["Y", "1b", 0, 0, 0.5], ["Cu", "2d", "1/3", "2/3", 0.1657], ["As", "2d", "1/3", "2/3", 0.7597]], "relaxed_in": "r²SCAN", "starting_structure": "a calculated one, made by putting other elements into a structure from the Materials Project or the Crystallography Open Database and relaxing it with the learned potential PET-OMat"}, "values": {"filled_shells": {"Y 4d": {"electrons_per_atom": 2.1, "centre_eV": null, "lower_mark_eV": null, "upper_mark_eV": -1.2}, "Cu 3d": {"electrons_per_atom": 9.7, "centre_eV": -3.59, "lower_mark_eV": -4.7, "upper_mark_eV": -2.3}, "As 4s": {"electrons_per_atom": 1.6, "centre_eV": -12.04, "lower_mark_eV": -12.6, "upper_mark_eV": -8.4}, "As 4p": {"electrons_per_atom": 4.3, "centre_eV": -3.96, "lower_mark_eV": -6.1, "upper_mark_eV": -1.3}}, "states_at_the_fermi_level_per_eV_per_atom": 0.05, "mean_states_per_eV_per_atom_in_ranges_from_the_fermi_level": {"−1.5 to 0 eV": 0.24, "−0.3 to 0 eV": 0.045, "0 to 0.3 eV": 0.057, "0 to 1.5 eV": 0.22}, "shares_at_the_fermi_level_percent": {"Y 4d": 41, "As 4p": 34, "Cu 3d": 14, "As 4s": 1, "the rest": 10}, "states_at_the_fermi_level_per_eV_per_atom_of_its_element": {"Y 4d": 0.12, "Cu 3d": 0.021, "As 4s": 0.001, "As 4p": 0.051}}, "ground_state": {"method": "r²SCAN", "program": "our DFT code", "energy_above_hull_meV_per_atom": 4, "magnetic_order": "none"}, "notes_on_the_results": {"notes": ["Part of Y 4d lies far down, among the s bands, which pull its lower mark down to −9.7 eV, and can pull its centre too, which comes out at −3.61 eV, so neither is given as a value.", "Within 1.5 eV of the Fermi level the density of states, per eV and atom and averaged over about 0.1 eV, is highest (0.57) at the lower end of that range. Within 1.5 eV of the Fermi level it is lowest (0.040) at −0.10 eV."]}, "run_times": {"this_property": ["Our DFT code, r²SCAN single point with density of states (6 atoms, 600 k-points, 3,610-point k-mesh for the density of states): 12 s on 16 vCPUs (Intel Xeon)."]}}